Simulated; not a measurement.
{"formula": "GdAgGe", "space_group": "P-62m", "property": "relaxed structure and ground state", "method": {"name": "r²SCAN+D4", "program": "dft", "in_general": "The crystal is relaxed with density functional theory in a plane-wave PAW code, using r²SCAN+D4, with spin. That is r²SCAN, a meta-GGA functional, with the D4 correction for dispersion forces. DFT starts from a learned potential's guess (PET-MAD or PET-OMat) where that lies near the starting structure, and from the starting structure too where the guess goes far. A few collinear magnetic orders are tried wherever a moment survives, and the relaxation keeps the starting symmetry unless such an order lowers it. All this is at 0 K, for perfectly ordered crystals, without zero-point energy, spin–orbit coupling or a Hubbard U. D4 adds an attraction between pairs of atoms, whose strength goes by their elements, their numbers of neighbours and their estimated charges, and a term for triples. For many elements the pairs' strength can change abruptly with the number of neighbours, which put steps of up to 40 meV per atom in the energies of their measured crystals as we scaled the cells. Such steps turned up with Be, Na, Mg, K, Ca, Cr, Mn, Fe, Co, Ni, Rb, Sr, Tc, Ru, Pd, In, Sn, Cs, Ba, Eu, Re, Os, Tl and Pb, though seldom with some of them. Smaller ones, of up to about 7 meV per atom, also turned up with some of the other elements, most often Mo and W."}, "values": {"volume_Å3_per_atom": 20.87, "density_g_per_cm3": 8.96, "formation_energy_eV_per_atom": -0.681, "band_gap_eV": 0.0, "magnetic_order": "antiferromagnetic", "net_spin_moment_μB_per_formula_unit": 0.0, "largest_atomic_spin_moment_μB": 7.09}, "structure": {"cell": {"a": 7.162, "c": 4.227}, "sites": [["Gd", "3f", 0.4154, 0, 0], ["Ag", "3g", 0.7503, 0, 0.5], ["Ge", "1a", 0, 0, 0], ["Ge", "2d", "1/3", "2/3", 0.5]], "relaxed_in": "r²SCAN+D4", "starting_structure": "a measured one from the Crystallography Open Database", "before_relaxation": {"space_group": "P-62m", "cell": {"a": 7.165, "c": 4.234}, "sites": [["Gd", "3f", 0.4167, 0, 0], ["Ag", "3g", 0.7513, 0, 0.5], ["Ge", "1a", 0, 0, 0], ["Ge", "2d", "1/3", "2/3", 0.5]]}}, "measured": ["Measured at an unlisted temperature: a = 7.165 Å and c = 4.234 Å (Gibson et al., Journal of Alloys and Compounds, 1996; COD 1509361). The relaxed volume is 0.2% smaller. In the measured cell, the relaxed fractional coordinates put every atom within 0.01 Å of its measured place."], "notes_on_the_results": {"notes": ["Relaxed GdAgGe: space group P-62m, 9 atoms in the primitive cell, 20.87 Å³ per atom, 8.96 g/cm³", "Neighbours: Gd has 5 Ge (1 at 2.97 and 4 at 3.02 Å), 6 Ag (2 at 3.20 and 4 at 3.35 Å) and 4 Gd at 3.73 Å. Ag has 4 Ge (2 at 2.74 and 2 at 2.77 Å), 2 Ag at 3.10 Å and 6 Gd (2 at 3.20 and 4 at 3.35 Å). Ge1 has 6 Ag at 2.77 Å and 3 Gd at 2.97 Å. Ge2 has 3 Ag at 2.74 Å and 6 Gd at 3.02 Å.", "Formation energy: −0.681 eV per atom, from ferromagnetic hcp Gd (space group P6_3/mmc), fcc Ag (space group Fm-3m) and Ge (space group Fd-3m).", "Magnetism: undecided, since the lowest states are too close to rank with confidence. One has a net moment of 2.4 μB per formula unit, and the results here are for another, which is antiferromagnetic, with no net moment. Spins are opposed in 1/3 of the Gd–Gd pairs at 3.73 Å and in none at 4.23 Å. The spins form (100) layers 1.1 to 2.6 Å apart, three up and three down. The moments within atomic spheres, whose radii are about 0.4 of each atom's shortest bond and so grow with it, are Gd ±7.09; Ge2 ±0.07 and ±0.02 μB.", "This is the lowest state found from nine collinear starts. On the structure relaxed from parallel spins, rougher runs with fewer k-points give the states these energies in meV per Gd, by the share of Gd–Gd pairs that are opposed: this order (1/3 at 3.73 Å, none at 4.23 Å and 2/3 at 5.15 Å), −10.0; 2/3 at 3.73 Å, none at 4.23 Å and 2/3 at 5.15 Å, −8.4; 2/3 at 3.73 Å, none at 4.23 Å and none at 5.15 Å, −5.7; none at 3.73 Å, all at 4.23 Å and none at 5.15 Å, −3.7; parallel, 0. With the full k-points, and relaxed only where that promised a gain, this state lies 11.0 meV per Gd below parallel spins. Relaxing this order promised next to no gain, so its structure is the one to which the parallel start relaxed. The list leaves out further states, from −3.0 up.", "Band gap (r²SCAN+D4): none, as the valence and conduction bands overlap, by at least 0.29 eV. The density of states at the Fermi level, averaged over about 0.1 eV, is 0.08 per eV per atom."]}, "run_times": {"this_calculation": ["r²SCAN+D4 single point, 9 runs (spin-polarised): from 13 s (9 atoms, 96 k-points) to 38 s (9 atoms, 588 k-points) on 4 vCPUs (AMD EPYC), summing to 3.4 min.", "r²SCAN+D4 single point, 8 runs (spin-polarised): from 21 s (18 atoms, 5×5×5 k-mesh, light settings) to 65 s (18 atoms, 288 k-points) on 16 vCPUs (AMD EPYC), summing to 4.6 min.", "r²SCAN+D4 relaxation (9 atoms, 225 k-points, spin-polarised, 5 steps): 20 s on 16 vCPUs (AMD EPYC).", "r²SCAN+D4 single point with band energies, 3 runs (18 atoms, 288 k-points, spin-polarised): from 69 s (bands at 38 k-points) to 3.6 min (bands at 182 k-points) on 16 vCPUs, summing to 6.9 min.", "Together these used 3.4 vCPU-hours."]}}